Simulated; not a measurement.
{"formula": "Ag4MnCl6F", "space_group": "F-43m", "property": "band gap", "method": {"name": "HSE06, without phonons or spin–orbit coupling", "program": "dft", "known_error": "In our tests HSE06 and r²SCAN disagreed on which magnets are half-metals, as on Co₂MnSi and Co₂FeSi, and we have no test of one spin's gap against measurement."}, "notes": ["HSE06 exaggerates a metal's splitting of the spins, and can make a half-metal of one that really has no such gap, or no moments.", "The calculation keeps the crystal's symmetry, so it could miss a gap that needs orbitals or charges to order, or atoms to pair.", "The remaining notes are on the crystal's structure and ground state.", "r²SCAN+U+rVV10 can choose the wrong magnetic order, or give one to a crystal that really has none."], "caution": "The crystal's structure or ground state is in some doubt; see the notes after the results.", "values": {"band_gap_eV": 0.0, "gap_of_one_spin_eV": 3.92, "sizes_of_the_largest_moments_within_atomic_spheres_μB": {"Mn": 4.19}}, "structure": {"cell": {"a": 10.841}, "sites": [["Ag", "16e", 0.3725, 0.3725, 0.3725], ["Mn", "4a", 0, 0, 0], ["Cl", "24f", 0.2267, 0, 0], ["F", "4c", 0.25, 0.25, 0.25]], "relaxed_in": "r²SCAN+U+rVV10 (U = 1.7 eV on Mn)", "starting_structure": "a calculated one, made by putting other elements into a structure from the Materials Project or the Crystallography Open Database and relaxing it with the learned potential PET-OMat"}, "ground_state": {"method": "r²SCAN+U+rVV10", "program": "dft", "energy_above_hull_meV_per_atom": 193, "band_gap_eV": 0.0, "magnetic_order": "ferromagnetic"}, "notes_on_the_results": {"notes": ["It is a half-metal in HSE06: the minority spin has a gap of 3.92 eV, with the Fermi level about 0.6 eV above the gap's lower edge.", "In r²SCAN+U+rVV10 it is a half-metal too.", "The remaining notes are on the crystal's structure and ground state.", "The Mn ions lie on a symmetry axis and, by a rough count from the net moment, may have their d level partly filled. Uniform strains that split it led to no clearly lower state, but no run started from a Jahn–Teller distortion that alternates from ion to ion. So r²SCAN+U+rVV10 could have missed a gap that needs such a distortion, or an order of the orbitals or charges.", "The ground state's Fermi level lies about 0.2 eV below a gap of about 2.2 eV, with 1 hole between them for every 12 atoms.", "The crystal comes out as a metal with its U, which suits insulators: a U favours moments, and an order of charges or orbitals that would open a gap can be missed."]}, "run_times": {"this_property": ["HSE06 single point with band energies (12 atoms, 4×4×4 k-mesh, bands at 6 k-points, spin-polarised): 2.8 min on 16 vCPUs (Intel Xeon).", "HSE06 single point with band energies (12 atoms, 4×4×4 k-mesh, bands at 6 k-points, spin-polarised): 52 s on 32 vCPUs (Intel Xeon).", "PBEsol+U single point, 2 runs (12 atoms, 2×2×2 k-mesh, spin-polarised): 6 to 7 s each on 4 vCPUs (Intel Xeon).", "PBEsol+U search for the lowest filling of the orbitals (12 atoms, 2×2×2 k-mesh, spin-polarised, light settings): 5 s on 4 vCPUs (Intel Xeon).", "Together these used 74 vCPU-minutes."]}}